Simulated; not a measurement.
{"formula": "CsDyCdTe3", "space_group": "Cmcm", "property": "large polarons", "method": {"name": "r²SCAN+rVV10, by Fröhlich's model and Feynman's solution of it, from the band masses, the Born charges and the vibrations at Γ, with the response to a field in r²SCAN", "program": "our DFT code", "known_error": "In our tests on six simple semiconductors and halides, the electrons' coupling lay within 20% of the value that follows from measurements in five (listed by Devreese, arXiv:cond-mat/0004497) and was half of it in CuCl (whose measured phonon we took from memory), and holes, edges of d or f bands and compounds of Pb, Bi or Po weren't tested; none of those tests used our PAW files with 4f in the core."}, "notes": ["Spin–orbit coupling is left out. Where an edge is made of the levels of Te, other than s levels, it can change that carrier's mass severalfold, and the other values change with the mass.", "With 4f held in the core, the band edges are those of the other electrons, and the real crystal may have a 4f level between them.", "Masses are in electron masses, at the polar phonons' energy from each band edge, and α is the Fröhlich coupling. The model leaves out short-range forces, which can trap a carrier whatever its α.", "Here k is in the reciprocal vectors of the cell that is given.", "The remaining notes are on the crystal's structure and ground state.", "Dy is calculated as trivalent, with its 4f electrons held in the core, so their moment and levels are left out. Its PAW file is pslibrary's, regenerated with an added f projector that was set by agreement with VASP.", "The gap in r²SCAN+rVV10 is typically 20 to 30% too narrow, by our tests.", "With spin–orbit coupling a gap in r²SCAN+rVV10 is usually too narrow, so it needn't be nearer the real one than the gap without.", "The ground state's values with spin–orbit coupling are our DFT code's without it, plus the changes that VASP finds in r²SCAN, since our DFT code can't add it with our PAW files that hold 4f electrons in the core."], "caution": "The crystal's structure or ground state is in some doubt; see the notes after the results.", "structure": {"cell": {"a": 4.488, "b": 16.724, "c": 11.759}, "sites": [["Cs", "4c", 0, 0.2514, 0.25], ["Dy", "4a", 0, 0, 0], ["Cd", "4c", 0, 0.5412, 0.25], ["Te", "4c", 0, 0.9358, 0.25], ["Te", "8f", 0, 0.3753, 0.545]], "relaxed_in": "r²SCAN+rVV10", "starting_structure": "a calculated one from the Materials Project"}, "values": {"electron_frohlich_coupling": 1.79, "electron_polaron_binding_meV": 29, "electron_polaron_mass_m_e": 0.75, "hole_frohlich_coupling": 1.67, "hole_polaron_binding_meV": 27, "hole_polaron_mass_m_e": 0.61, "mean_longitudinal_polar_phonon_meV": 16}, "ground_state": {"method": "r²SCAN+rVV10", "program": "our DFT code", "energy_above_hull_meV_per_atom": 0, "magnetic_order_without_4f_moments": "none"}, "notes_on_the_results": {"notes": ["ε∞ is 6.10 and ε₀ is 11.8, and 1/ε∞ − 1/ε₀, as a mean over directions, is 0.0777. The longitudinal polar modes that screen most lie between 10 and 21 meV.", "Electrons, at the zone-boundary point k = (0, 1, 0): the conductivity mass is 0.48, and α uses ⟨√m⟩² = 0.61. Summed over the polar modes, α is 1.79, and with a mean phonon of 16 meV the length √(ħ/2mω) is 19.8 Å. The polaron is bound by 29.1 meV, and its mass is 0.75. With the band's anisotropy, the coupling is taken to add to the polaron's mass as α = 2.31 would in a round band. By direction and band, the masses run from about 0.21 to 1.5 or more, so one mass stands for them only roughly.", "Holes, at Γ: the conductivity mass is 0.39, and α uses ⟨√m⟩² = 0.53. Summed over the polar modes, α is 1.67, and with a mean phonon of 16 meV the length √(ħ/2mω) is 21.2 Å. The polaron is bound by 27.1 meV, and its mass is 0.61. With the band's anisotropy, the coupling is taken to add to the polaron's mass as α = 2.35 would in a round band. By direction and band, the masses run from about 0.16 to 1.6 or more, so one mass stands for them only roughly.", "The remaining notes are on the crystal's structure and ground state.", "The ground state's band edges weren't searched for again with spin–orbit coupling, so its gap with that may be too wide."]}, "run_times": {"this_property": ["Our DFT code, r²SCAN+rVV10 finite-difference Γ-point phonons with their ground state (12 atoms, 48 k-points): 8.3 min on 16 vCPUs (AMD EPYC).", "Our DFT code, r²SCAN DFPT permittivity and Born charges with their ground state (12 atoms, 48 k-points, 256-point k-mesh for the field's response in a reduced basis): 7.1 min on 16 vCPUs (AMD EPYC).", "Our DFT code, r²SCAN+rVV10 single point with band energies, 2 runs (12 atoms, 24 k-points, bands at 56 k-points): 13 s each on 16 vCPUs (AMD EPYC).", "Our DFT code, r²SCAN+rVV10 single point with band energies (12 atoms, 24 k-points, bands at 1 k-point): 12 s on 4 vCPUs (AMD EPYC).", "Together these used 4.2 vCPU-hours."]}}